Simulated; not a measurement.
{"formula": "Zn2TeSe", "space_group": "Cm", "property": "point defect", "of": {"defect": "Te on Se's site", "site": ["Se", "2a", 0.9276, 0, 0.2906]}, "method": {"name": "r²SCAN+rVV10 supercell at one k-point, searched from several starting structures in PBEsol, corrected for its size, and set against HSE06's band edges", "program": "VASP 6.6.1, with our DFT code for the band edges and the permittivity, and pydefect 0.10.1 for the correction", "known_error": "This sort of defect wasn't checked systematically, but donors' levels deeper than 0.1 eV were 0.4 eV from measured ones on average, and anion vacancies' 0.6 eV; formation energies were 0.5 eV off for Schottky and Frenkel pairs, nearly all in halides, and a like calculation of neutral oxygen vacancies was 0.8 eV off."}, "notes": ["Charges from +2 to −2 were calculated, in a supercell of 48 atoms whose images lie 11.0 Å apart. There, at one mean-value k-point, away from Γ, VASP relaxed 14 defect structures with PBEsol, and then, with r²SCAN+rVV10, the best at each charge that the defect held. A relaxation stops, often at its first step in the second functional, once it is predicted to gain under 4 meV more in the first or 8 meV in the second, and that gain is counted. One that runs out of steps may have up to 50 meV left. The size correction (after Kumagai and Oba) uses a static permittivity of 9.9 to 10.1 by axis. Of two sites it is on the one that is lowest at a charge of 0, by 0.00 eV in PBEsol. Its other charges were started only there, and on another site its levels may differ.", "An electron that might trap itself beside it wasn't sought. Only the nearest neighbours are listed, so longer bonds may be left out.", "The remaining notes are on the crystal's structure and ground state.", "The gap in r²SCAN+rVV10 is typically 20 to 30% too narrow, by our tests.", "With spin–orbit coupling a gap in r²SCAN+rVV10 is usually too narrow, so it needn't be nearer the real one than the gap without."], "caution": "Some of these results are doubtful; see the notes after them.", "values": {"host_band_gap_eV": 2.1, "stable_charges": [0], "transition_levels": [], "formation_energy_with_fermi_level_at_valence_band_top_eV": {"0": -0.07}, "formation_energy_with_fermi_level_in_mid_gap_eV": -0.07, "growth_for_these_energies": {"favours_the_defect": "most", "chemical_potentials_from_elements_at_0_K_eV": {"Te": 0.0, "Se": -0.59}, "in_equilibrium_with": ["the phases into which the crystal would decompose, in its place", "solid ZnSe from the Materials Project", "solid ZnTe from the Materials Project"]}}, "structure": {"cell": {"a": 13.736, "b": 4.154, "c": 7.17, "beta": 100.22}, "sites": [["Zn", "2a", 0, 0, 0], ["Zn", "2a", 0.2363, 0, 0.7482], ["Zn", "2a", 0.4827, 0, 0.4668], ["Zn", "2a", 0.7463, 0, 0.2215], ["Te", "2a", 0.4301, 0, 0.8009], ["Te", "2a", 0.6761, 0, 0.54], ["Se", "2a", 0.1819, 0, 0.0543], ["Se", "2a", 0.9276, 0, 0.2906]], "relaxed_in": "r²SCAN+rVV10", "starting_structure": "a calculated one from the Alexandria database"}, "ground_state": {"method": "r²SCAN+rVV10", "program": "our DFT code", "energy_above_hull_meV_per_atom": 18, "magnetic_order": "none"}, "notes_on_the_results": {"notes": ["Aligned by the mean electrostatic potential, HSE06's valence-band top lies 0.27 eV below r²SCAN+rVV10's, and its conduction-band bottom 0.24 eV above r²SCAN+rVV10's, whose gap is 1.59 eV with the supercell's settings. These values leave out spin–orbit coupling, which narrows the ground state's gap by 0.17 eV. Unless it is said below, a deep level stays put while those edges move, so its depth changes by that edge's shift.", "The defect is neutral at every Fermi level, with no level in the gap.", "At a charge of 0, it has 4 Zn at 2.60 Å, where Se had 4 Zn at 2.45 to 2.48 Å.", "These energies put the crystal 18 meV per atom above its competing phases of other formulas, which is within the functional's error, so it is taken as level with them, which narrows the chemical potentials' range or fixes them.", "When neutral it costs about nothing, so it mixes freely with the host.", "Another form of this crystal is 4 meV per atom lower, so this one may be unstable to a distortion that this supercell can't hold."]}, "run_times": {"this_property": ["Our DFT code, r²SCAN single point, 2 runs (8 atoms): 9 s (60 k-points) and 20 s (192 k-points) on 4 vCPUs (AMD EPYC).", "Our DFT code, r²SCAN single point with band energies, 4 runs (8 atoms): from 11 s (60 k-points, bands at 15 k-points) to 27 s (60 k-points, bands at 108 k-points) on 4 vCPUs (AMD EPYC), summing to 63 s.", "Our DFT code, HSE06 single point with band energies (8 atoms, 64 k-points, bands at 1 k-point): 72 s on 16 vCPUs (AMD EPYC).", "Our DFT code, r²SCAN DFPT Γ-point phonons, permittivity and Born charges with their ground state (8 atoms, 80 k-points, 480-point k-mesh for the density and further k-points of its own for the field's response): 2.2 min on 16 vCPUs (AMD EPYC).", "pydefect, finite-size charge corrections, 11 runs: 2 to 3 s each on 4 vCPUs (Intel Xeon), summing to 23 s.", "Its runs, timed or not, include those on the perfect crystal, and any on an element, but not those behind its hull of competing phases."]}}